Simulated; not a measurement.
{"formula": "RbLiCoI4", "space_group": "P2_1/m", "property": "electric field gradients and quadrupole couplings", "method": {"name": "r²SCAN+U+rVV10 (U = 2.3 eV on Co)", "program": "dft", "known_error": "In our tests on 74 crystals, none a known magnet or with a U, 83 quadrupole couplings lay typically 10% from the measured ones, but small ones can be far off, and in four salts with nearly degenerate d orbitals Fe's Mössbauer splittings were mostly 1.6 to 3 times too large."}, "notes": ["The gradients are for atoms at rest. Vzz is the tensor's principal value of largest size. A coupling is the size of eQVzz/h, for the isotope's tabulated quadrupole moment Q (Stone, IAEA, INDC(NDS)-0833, 2021). A site's number counts its element's sites in the structure's order.", "Spin–orbit coupling is left out, which can move the gradients at and beside I. In our tests it moved some heavy elements' by next to nothing, and Bi's in Bi₂Se₃ by over half.", "The gradients are those of the magnetic state, whose order, uneven filling of the orbitals or slight distortion can give a site a gradient or an asymmetry that the structure's symmetry forbids. Where it makes a site's atoms differ, the largest is given. An NQR line leaves out the hyperfine field of that order, which would split it.", "The remaining notes are on the crystal's structure and ground state.", "In our tests on five chlorides and bromides, the gap in r²SCAN with a U was up to 1.5 eV too narrow.", "r²SCAN+U+rVV10 can choose the wrong magnetic order, or give one to a crystal that really has none."], "caution": "Some of these results are doubtful; see the notes after them.", "values": {"sites": {"Rb": {"Vzz_1e21_V_per_m2": -1.13, "asymmetry": 0.69, "isotope": "87Rb", "quadrupole_coupling_size_MHz": 3.66, "highest_NQR_line_MHz": 1.97}, "Li": {"Vzz_1e21_V_per_m2": 0.031, "asymmetry": 0.97, "isotope": "7Li", "quadrupole_coupling_size_MHz": 0.03, "highest_NQR_line_MHz": 0.017}, "Co": {"Vzz_1e21_V_per_m2": 0.91, "asymmetry": 0.6, "isotope": "59Co", "quadrupole_coupling_size_MHz": 9.29, "highest_NQR_line_MHz": 1.92}, "I1": {"Vzz_1e21_V_per_m2": 26.3, "asymmetry": 0.12, "Vzz_axis": "towards a neighbouring Co", "isotope": "127I", "quadrupole_coupling_size_MHz": 437, "highest_NQR_line_MHz": 131}, "I2": {"Vzz_1e21_V_per_m2": 30.9, "asymmetry": 0.7, "Vzz_axis": "towards a neighbouring Co", "isotope": "127I", "quadrupole_coupling_size_MHz": 514, "highest_NQR_line_MHz": 143}, "I3": {"Vzz_1e21_V_per_m2": 20.9, "asymmetry": 0.21, "Vzz_axis": "towards a neighbouring Co", "isotope": "127I", "quadrupole_coupling_size_MHz": 348, "highest_NQR_line_MHz": 104}}}, "structure": {"cell": {"a": 6.841, "b": 8.013, "c": 9.842, "beta": 106.05}, "sites": [["Rb", "2e", 0.2694, 0.25, 0.4326], ["Li", "2e", 0.3562, 0.25, 0.9932], ["Co", "2e", 0.7086, 0.25, 0.8143], ["I", "2e", 0.8465, 0.25, 0.5943], ["I", "2e", 0.9859, 0.25, 0.0541], ["I", "4f", 0.4479, 0.003, 0.7878]], "relaxed_in": "r²SCAN+U+rVV10 (U = 2.3 eV on Co)", "starting_structure": "a calculated one from the Alexandria database"}, "ground_state": {"method": "r²SCAN+U+rVV10", "program": "dft", "energy_above_hull_meV_per_atom": 31, "magnetic_order": "antiferromagnetic"}, "notes_on_the_results": {"notes": ["By Löwdin's projections, I1's p orbital along the axis of Vzz holds 1.75 electrons, and the two across it 1.93 each on average; I2's p orbital along the axis of Vzz holds 1.74 electrons, and the two across it 1.93 each on average; I3's p orbital along the axis of Vzz holds 1.76 electrons, and the two across it 1.91 each on average. These counts move charge from anions to cations, so they compare only between sites with like neighbours, and to about 0.03 electron. In our tests an imbalance of under 0.2 electron followed the gradient poorly.", "Where the asymmetry is near 1, Vzz's sign and axis say little.", "The remaining notes are on the crystal's structure and ground state.", "The crystal's relaxation moved far from the starting structure.", "The electrons with a U may settle in several states, and this is the lowest that a search found in this cell."]}, "run_times": {"this_property": ["r²SCAN+U+rVV10 single point with electric field gradients (14 atoms, 72 k-points, spin-polarised): 94 s on 16 vCPUs (Intel Xeon).", "r²SCAN+U+rVV10 single point (14 atoms, 72 k-points, spin-polarised): 1.9 min on 16 vCPUs (Intel Xeon).", "Together these used 56 vCPU-minutes."]}}